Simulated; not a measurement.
{"formula": "KTl2V3F12", "space_group": "R-3m", "property": "refractive index and optical absorption", "method": {"name": "r²SCAN+U by independent particles, moved to HSE06's gap, without excitons, local fields, phonons or spin–orbit coupling", "program": "dft", "known_error": "We have no test on magnets, and in our tests on 54 other crystals with direct gaps over 1.2 eV, it missed the refractive index measured below the gap by 3% on average."}, "notes": ["The onsets share the error of HSE06's gap. In our tests on 44 magnetic insulators of 3d metals, HSE06 missed the measured gap, mostly an edge of absorption, by 0.7 eV on average, and was usually too wide.", "Coordinates of k are in the reciprocal axes of the conventional cell.", "The remaining notes are on the crystal's structure and ground state.", "In our tests on five chlorides and bromides, the gap in r²SCAN with a U was up to 1.5 eV too narrow. We have tested no fluoride, whose gap may be several eV too narrow.", "r²SCAN+U can choose the wrong magnetic order, or give one to a crystal that really has none."], "caution": "Some of these results are doubtful; see the notes after them.", "values": {"refractive_index_at_long_wavelengths": 1.6, "electronic_permittivity": 2.57, "refractive_index_at_589_nm": 1.62, "refractive_index_at_589_nm_by_polarisation": {"across c": 1.6, "along c": 1.66}, "birefringence_at_long_wavelengths": 0.057, "birefringence_at_589_nm": 0.057, "abbe_number": 40, "onset_of_direct_absorption_at_1_per_μm_eV": 3.47, "onset_above_band_gap_eV": 0.35, "onset_of_direct_absorption_at_10_per_μm_eV": 6.99, "direct_absorption_at_589_nm_per_μm": 0, "efficiency_of_an_ideal_solar_cell_0.5_μm_thick_by_direct_absorption_percent": 1.1}, "structure": {"cell": {"a": 7.506, "c": 17.456}, "sites": [["K", "3a", 0, 0, 0], ["Tl", "6c", 0, 0, 0.3769], ["V", "9d", 0.5, 0, 0.5], ["F", "18h", 0.1244, 0.8756, 0.1498], ["F", "18h", 0.1418, 0.8582, 0.7269]], "relaxed_in": "r²SCAN+U (U = 1 eV on V)", "starting_structure": "a calculated one from the Alexandria database"}, "ground_state": {"method": "r²SCAN+U", "program": "dft", "energy_above_hull_meV_per_atom": 5, "magnetic_order": "ferromagnetic", "kind_of_order_is_decided_in_this_method": false}, "notes_on_the_results": {"notes": ["Every transition is moved up by 1.81 eV, which makes the least direct gap 3.13 eV, as in HSE06. That is also its band gap, to within 0.02 eV.", "The transition across r²SCAN+U's least direct gap, at a point near k = (0, 0, 1), is forbidden or nearly so: its Kane energy 2|p|²/m is under 0.01 eV. No transition at that point up to 3.0 eV higher has a mean Kane energy of 1 eV.", "Direct absorption that is under 1 per μm, but can still matter in a thick piece, begins at the least direct gap of 3.13 eV.", "Some polarisation reaches 1 per μm at 3.46 eV, but from 3.84 to 5.28 eV none does, and only at 5.49 eV do they all. By axis, it is first reached at 3.46 eV across c and 5.49 eV along c. In between, the strongest absorption falls back to 0.00 per μm, at 4.53 eV.", "Up to 10 eV, the mean ε₂, smoothed by 0.1 eV, has peaks of 0.24 at 3.6 eV, 0.30 at 5.9 eV, 3.5 at 8.3 eV and 3.2 at 9.1 eV.", "Sunlight (AM1.5G) offers 1.3 mA/cm² above the band gap of 3.11 eV, of which a film 500 nm thick on a mirror, with no reflection at its front, absorbs 0.4. With only the radiative loss of a perfect absorber with that gap, a film's efficiency would be 1.1%. That is as uncertain as the absorption near the edge.", "The shift exceeds the gap that it corrects, so the strength of the absorption near the edge is uncertain. Where that absorption is strong, the index is uncertain too, even at long wavelengths. In a magnet one shift for all transitions is crude, and those within an ion's own shell, which colour many such crystals, are missing. If p, d or f levels of Tl form a band edge, spin–orbit coupling mixes them, which can brighten a weak or forbidden transition, though not one that parity forbids, and can shrink the spread between polarisations.", "A weaker band lies below the main absorption, and the onset at 1 per μm may be either's.", "The remaining notes are on the crystal's structure and ground state.", "The magnetic order is undecided, since the lowest states are too close to rank with confidence."]}, "run_times": {"this_property": ["HSE06 single point with band energies (18 atoms, 3×3×3 k-mesh, bands at 4 k-points, spin-polarised): 66 s on 16 vCPUs (Intel Xeon).", "r²SCAN+U single point with independent-particle optics (18 atoms, 196 k-points, 98-point k-mesh for the optics, 156 bands, k·p interpolation between the k-points, spin-polarised): 64 s on 16 vCPUs (Intel Xeon).", "r²SCAN+U single point with independent-particle optics (18 atoms, 196 k-points, 1 k-point for the optics, 39 empty bands, spin-polarised): 33 s on 16 vCPUs (Intel Xeon).", "Together these used 43 vCPU-minutes."]}}